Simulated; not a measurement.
{"formula": "C12H16FeN2O8", "space_group": "C2/m", "property": "magnetic ground state among collinear orders", "method": {"name": "r²SCAN+rVV10", "program": "dft", "known_error": "On insulators without a U in our tests, it told rightly whether a magnet has a net moment or is an antiferromagnet in 124 of 135, missed measured ordered moments by 0.4 μB on average, and gave an order to 9 of 22 that really have none. Its competing phases and elements may have used any of our builds. Put on one zero, their energies agreed within 0.13 meV per atom in nine of ten, but about one magnetic run in fifty ended in another state."}, "notes": ["The moments are spins alone, and a site's is that within a sphere whose radius is about 0.4 of its atom's shortest bond.", "Without a U, the gap in r²SCAN+rVV10 of a compound with moments on an open d shell can be several times too narrow."], "caution": "Some of these results are doubtful; see the notes after them.", "structure": {"cell": {"a": 13.939, "b": 6.61, "c": 8.437, "beta": 117.49}, "sites": [["N", "4i", 0.1492, 0, 0.2395], ["H", "4i", 0.07, 0, 0.3959], ["H", "4i", 0.2451, 0, 0.111], ["H", "4i", 0.4154, 0, 0.6861], ["H", "4i", 0.418, 0, 0.3873], ["H", "8j", 0.0985, 0.1625, 0.827], ["H", "8j", 0.1095, 0.3194, 0.9781], ["Fe", "2a", 0, 0, 0], ["C", "4i", 0.1482, 0, 0.3973], ["C", "4i", 0.2313, 0, 0.7287], ["C", "4i", 0.2417, 0, 0.5601], ["C", "4i", 0.2462, 0, 0.2407], ["C", "4i", 0.3417, 0, 0.5605], ["C", "4i", 0.3431, 0, 0.3967], ["O", "4i", 0.1365, 0, 0.712], ["O", "4i", 0.3163, 0, 0.876], ["O", "8j", 0.06, 0.224, 0.888]], "relaxed_in": "r²SCAN+rVV10", "starting_structure": "a measured one from the Crystallography Open Database"}, "values": {"magnetic_order": "antiferromagnetic", "kind_of_order_is_decided_in_this_method": false, "net_moment_μB_per_formula_unit": 0.0, "site_moments_μB": {"N": [0.03, -0.03], "Fe": [3.56, -3.56]}, "list_of_orders": [{"order": "the ground state's order (spins opposed in none of the Fe–Fe pairs at 6.61 Å, none at 7.71 Å and all at 8.44 Å)", "energy_meV_per_magnetic_atom": -1.0}, {"order": "spins opposed in none of the Fe–Fe pairs at 6.61 Å, all at 7.71 Å and none at 8.44 Å", "energy_meV_per_magnetic_atom": -0.9}, {"order": "spins opposed in all of the Fe–Fe pairs at 6.61 Å, half at 7.71 Å and all at 8.44 Å", "energy_meV_per_magnetic_atom": -0.5}, {"order": "spins opposed in all of the Fe–Fe pairs at 6.61 Å, half at 7.71 Å and none at 8.44 Å", "energy_meV_per_magnetic_atom": -0.5}, {"order": "parallel spins", "energy_meV_per_magnetic_atom": 0}]}, "ground_state": {"method": "r²SCAN+rVV10", "program": "dft", "energy_above_hull_meV_per_atom": 152}, "notes_on_the_results": {"notes": ["By their coarse meshes of k-points, the list's energies can be several meV off.", "Its volume ends 7% smaller than in the measured structure from which it began. The calculation leaves out thermal and zero-point expansion.", "The magnetic order is undecided, since the lowest states are too close to rank with confidence. One of them has a net moment of 4.0 μB per formula unit, and the values are for another. Spins are parallel out to 7.71 Å, and opposed in all of the Fe–Fe pairs at 8.44 Å and in all at 8.74 Å. The spins form alternating (001) layers, 7.5 Å apart. With its spins parallel, the net moment is 4.00 μB per formula unit, which counts the spin outside the spheres too.", "This is the lowest state found from seven collinear starts. The list's distances and energies, per Fe, are from rougher runs with fewer k-points, on the structure relaxed from parallel spins. With the full k-points, and relaxed only where that promised a gain, this state lies 1.0 meV per Fe below parallel spins. Relaxing this order promised next to no gain, so its structure is the one to which the parallel start relaxed. The gap depends on the order: in r²SCAN+rVV10 and on the same k-points, another state, with a net moment of 4.0 μB per formula unit, has a gap that is 0.10 eV narrower. The list leaves out further states, from 0.0 up.", "Other spin states of Fe were relaxed from the one that is given, of a net 4 μB per Fe, with any net moment held. They kept its symmetry, so another distortion could lower them. The state without spin polarisation lies 201 meV per Fe higher. The state of 2 μB lies 493 meV per Fe higher."]}}